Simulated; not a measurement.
{"what": "Modifying a surface, as before an etch: OH replaced by Br, on hydroxylated wurtzite ZnO(0001), with 5.6 bridging OH per nm²", "coverage": "2 exchanges in the cell, which is 1.8 per nm², or 1/6 for each (1×1) cell of the unreconstructed face", "series": "The coverage changes, through 1, 2, 4 and 6 in the cell.", "method": "Plane-wave PAW DFT in our DFT code, with a smooth cutoff centred on 570 eV, a Γ-centred 2×2 mesh, a dipole correction, and Gaussian smearing of 0.02 eV, extrapolated to zero. Slabs and gases were relaxed in r²SCAN+rVV10. RPBE, rev-vdW-DF2 and HSE06 are single points on the r²SCAN+rVV10 structures and lattice, and of those only rev-vdW-DF2 has dispersion. The cell keeps the untreated lattice, so a modified layer can be strained. Energies have no zero-point, thermal or spin–orbit terms, and none is a barrier. Each slab's energy had a search for lower electronic states, spin-polarised ones included (a lighter one in HSE06). Each gas is the lowest of a few shapes, in each functional's own lowest spin, which needn't be the measured ground state.", "starting_surface": "Zn₄₈H₁₂O₅₄, over 108.1 Å². The slab was cut from the bulk crystal, with 4 bilayers, of which the lowest 2 are held. It has one OH for every two top Zn, at places that were sought with the learned potential PET-MAD and ranked in r²SCAN+rVV10. Its back has H on half of the O, which fills its bands. The slab is undoped, so the field of the crystal's spontaneous polarisation isn't screened by carriers.", "search": "Basin hopping with short anneals, on the learned potentials PET-MAD-XS and PET-MAD-S (1.6), which have no spin, tried 7,782 structures, with the added atoms on the surface, in its bonds and beneath it. The lowest structures at a lower coverage (repeated at other sites) and with other added elements were also tried here, first on a learned potential. The surface's own atoms could move, but none was added or lost beyond the exchange, which fixes only the net composition. A structure didn't count if a molecule had come off (but for a hydride that hydrogen bonds hold), if two like added atoms had bonded, if one lay among the held atoms, or if it stood over 6 Å above the starting top. DFT calculated 16 of them and relaxed 16, with PET-MAD-S choosing the optimiser's steps. The lowest in this cell needn't be the real surface's form, nor one that it can reach.", "known_errors": "This surface's values haven't been checked against measurements. On elemental metals, r²SCAN+rVV10 overbound 14 measured adatoms by a mean 12% of their bonds (0.41 eV), and RPBE erred by 5%. Against nine measured enthalpies of reactions among main-group gases, the bare electronic energies were off by a mean 2% (0.16 eV) in r²SCAN+rVV10, 8% in RPBE, 5% in rev-vdW-DF2 and 2% in HSE06. Against four of tungsten's fluorides, which also lack spin–orbit coupling, r²SCAN+rVV10 overbound by a mean 7% (0.9 eV). Removal energies haven't been checked against measurements, and aren't etch rates. They can jump by several eV between coverages, with how well the hole heals. Of about 1,600 whose remaining atoms another calculation also reached, a fifth were over 10% lower with the rest in its lowest known form. RPBE's removal energies can be far below the others'. In one test each on Si, TiN and HfO₂, relaxing the slabs in RPBE at its own volume raised them by 1, 5 and 19% (up to 0.65 eV), which closed under a fifth of that difference. A second search, twice as hard and from another seed, ended over 0.05 eV a cell above or below the first in 3 of 78 plain overlayers, and in 33 of 76 rebuilt layers. Those 33 differed by a median 3% of the mean reaction energy (0.04 eV), and four by over 10%. On the same structures and one k-point, VASP differed from our DFT code by a mean 0.7% in both 173 reaction energies (0.01 eV) and 100 removal energies (0.03 eV). Lower structures can still have been missed. A rebuilt layer's shift of levels depends on the structure that its search ended in, which all the methods share. In 76 such layers a second search moved it by a mean 22% (0.24 eV) in r²SCAN+rVV10, and by up to 2 eV, with a change of sign. It moved 78 plain overlayers' shifts by a mean 4%, and seven of those by 0.05 to 0.5 eV.", "lowest_structure_in_r²SCAN+rVV10": "Back bonds broken in the cell, besides those of the atoms that were exchanged: 2 (2 of them to the starting surface's bridging OH, NHₓ or F). Added atoms that lie beneath a neighbour: 0. New bonds among the surface's own atoms: 2 Zn–O.", "reaction_energies_eV (negative is downhill)": [{"reaction": "OH(surface) + HBr(g) → Br(surface) + H₂O(g)", "mean_from_the_starting_surface": {"r²SCAN+rVV10": -1.38, "RPBE": -1.28, "rev-vdW-DF2": -1.31, "HSE06": -1.4}, "methods_on_its_sign": "they agree", "mean_from_1_to_2_in_the_cell": {"r²SCAN+rVV10": -1.32, "RPBE": -1.23, "rev-vdW-DF2": -1.26, "HSE06": -1.34}}, {"reaction": "OH(surface) + 1/2 Br₂(g) → Br(surface) + 1/2 O₂(g) + 1/2 H₂(g)", "mean_from_the_starting_surface": {"r²SCAN+rVV10": 0.58, "RPBE": 0.6, "rev-vdW-DF2": 0.67, "HSE06": 0.67}, "methods_on_its_sign": "they agree"}], "taking_off_an_atom": {"about": "The energy to take one atom of the surface into the gas, alone or with ligands from within 5 Å. PET-MAD-S ranked up to 12 unlike atoms that have enough within that reach, mostly with only their own and the nearest others, and DFT relaxed what the easiest of those left behind. That had no further search, so each value is an upper bound on its reaction's energy in this cell. A lone atom was taken from a modified site. Bonds and moves are net changes, since a like atom can drop into the hole. Only these products were tried.", "from_this_surface": [{"leaves_as": "ZnBr₂(g)", "its_unpaired_electrons_in_r²SCAN+rVV10": 0, "energy_eV": {"r²SCAN+rVV10": 5.1, "RPBE": 2.97, "rev-vdW-DF2": 4.37, "HSE06": 4.12}, "methods_on_the_sign": "they agree", "bonds_cut": {"Zn–O": 4, "Zn–Br": 4}, "net_bonds_gained_by_the_rest": {"Zn–O": -1}, "its_ligands": "It had none of its 2 ligands, and took 2 from other atoms.", "atoms_tried": 3, "largest_move_of_the_rest_Å": 0.92, "with_the_rest_in_its_lowest_known_form": {"about": "Another calculation reached a lower structure of the remaining atoms, by taking ZnF₂ off the surface with OH replaced by F (2 in the cell). Getting there from this one may take several hops, which weren't calculated.", "energy_eV": {"r²SCAN+rVV10": 4.83, "RPBE": 2.79, "rev-vdW-DF2": 4.13, "HSE06": 3.85}}}]}, "the_modified_layer": {"about": "All in r²SCAN+rVV10, as means over each group. For the surface's own atoms, two numbers are the values before and after the modification. Bonds are judged by distance. A back bond joins two of the starting surface's atoms, other than H and terminal groups, and counts as broken once it's 25% longer or another atom has gone into it. ICOHP (more negative for a stronger covalent bond, and not a bond energy) and the bond order ICOBI come from our DFT code's own, still provisional projection, and compare only between bonds of the same elements. Bader's charges are left out where their basins are in doubt. Löwdin's depend on the projection, and show only trends.", "added_atoms": [{"atoms": "2 Br, bonded to 2 Zn", "height_over_those_Å": 2.05, "Bader_charge_e": -0.64, "Löwdin_charge_e": -0.62, "Br–Zn": {"length_Å": 2.622, "range_Å": [2.52, 2.76], "ICOHP_eV": -1.2, "ICOBI": 0.21}}], "lowest_and_highest_added_atom_over_the_starting_top_Å": [-0.21, -0.13], "mean_distance_to_the_nearest_like_added_atom_Å": {"Br": 5.76}, "the_surface's_atoms": [{"atoms": "4 Zn, bonded to 1 Br of the added atoms", "rise_Å": -0.07, "Bader_charge_e": [1.32, 1.25], "change_of_Löwdin_charge_e": -0.03, "back_bonds_an_atom": {"before": 4.8, "kept": 3.2, "broken": 0.5, "lost_in_the_exchange": 1.0}, "kept_back_bonds": {"to": "O", "length_Å": [2.022, 1.992], "ICOHP_eV": [-1.82, -1.94], "ICOBI": [0.239, 0.255]}}], "broken_back_bonds_in_the_cell": 2}, "levels_eV": {"about": "The edges are the highest filled and lowest empty levels on the mesh, from the vacuum over the top face. The whole slab's are often states of its untreated back, so the upper half's take only levels with a third or more of their weight above about the starting slab's middle, and can jump by 1 eV or more as a level crosses that share. They are a thin slab's, which may be surface states, and aren't the bulk's ionisation energy or electron affinity.", "edges": {"r²SCAN+rVV10": {"before": {"whole_slab": [-4.23, -2.66], "upper_half": [-4.23, -2.66]}, "after": {"whole_slab": [-5.71, -4.05], "upper_half": [-5.71, -4.05]}}, "HSE06": {"before": {"whole_slab": [-5.0, -2.15], "upper_half": [-5.0, -2.15]}, "after": {"whole_slab": [-6.55, -3.61], "upper_half": [-6.55, -3.61]}}}, "rise_of_the_vacuum_level_over_the_held_atoms'_potential": {"r²SCAN+rVV10": 1.47, "RPBE": 1.41, "rev-vdW-DF2": 1.38, "HSE06": 1.55}}, "other_structures": {"others_that_r²SCAN+rVV10_relaxed_to_within_0.01_to_0.2_eV_a_cell": 11, "some_with_other_sites_or_bonds (which needn't be the next lowest)": [{"r²SCAN+rVV10_energy_above_this_one_eV_a_cell": 0.03, "added_atoms": "1 Br bonded to 1 Zn; 1 Br bonded to 2 Zn. Broken bonds of the surface's own: 2. New ones: 2."}, {"r²SCAN+rVV10_energy_above_this_one_eV_a_cell": 0.06, "added_atoms": "2 Br bonded to 1 Zn. Broken bonds of the surface's own: 0."}]}, "structure": {"about": "Relaxed in r²SCAN+rVV10, in Cartesian Å, and without its 78 deepest atoms.", "cell": [[11.174, 0.0, 0.0], [-5.587, 9.677, 0.0], [0.0, 0.0, 31.0]], "added": ["Br 5.94 0.23 13.53", "Br 5.18 5.94 13.44"], "others": ["H -0.39 3.28 13.67", "H -0.35 6.56 13.64", "H 5.26 9.31 13.61", "H 3.10 1.63 13.59", "O -0.27 3.23 12.72", "O -0.27 6.46 12.69", "O 5.38 9.52 12.68", "O 2.82 1.64 12.67", "Zn 0.80 1.61 11.72", "Zn 0.75 7.99 11.58", "Zn 0.63 4.81 11.56", "Zn 6.34 8.14 11.44", "Zn 3.60 0.17 11.42", "Zn 6.37 4.85 11.41", "Zn 6.49 1.46 11.40", "Zn -1.86 6.53 11.37", "Zn -1.81 3.19 11.36", "Zn 3.80 9.56 11.34", "Zn 3.67 6.28 11.34", "Zn 3.53 3.05 11.33", "O 7.40 3.19 11.02", "O 7.38 6.49 10.96", "O 1.79 6.38 10.93", "O 1.90 9.52 10.86", "O 1.68 3.28 10.80", "O 1.75 0.01 10.78", "O -1.07 8.23 10.77", "O 4.54 4.63 10.73", "O 10.15 1.55 10.69", "O 4.70 1.62 10.66", "O 4.55 7.87 10.66", "O -1.15 4.87 10.63"]}, "run_times": ["r²SCAN+rVV10 relaxation of the starting surface in our DFT code, with other functionals' single points (114 atoms): 723 s on 16 vCPUs (AMD EPYC).", "r²SCAN+rVV10 relaxations of a gas in our DFT code, with other functionals' single points, 6 runs (2 to 3 atoms): 29 to 800 s each on 8 vCPUs (AMD EPYC).", "r²SCAN+rVV10 relaxations with the treatment undone, in our DFT code (114 atoms): 236 s on 16 vCPUs (Intel Xeon).", "HSE06 single points in our DFT code, from r²SCAN+rVV10's states, 2 runs (112 to 114 atoms): 49 to 54 s each on one H200.", "basin hopping on the learned potentials PET-MAD-XS and PET-MAD-S (1.6), 2 runs (112 atoms): 1,163 to 1,198 s each on 16 vCPUs (AMD EPYC).", "r²SCAN+rVV10 relaxations of a coverage's candidates in our DFT code, with other functionals' single points (112 atoms): 3,335 s on 16 vCPUs (Intel Xeon).", "relaxations with a learned potential, and not DFT, 2 runs (112 atoms): 2 s each on one shared H100.", "r²SCAN+rVV10 relaxations of the surfaces that products leave behind, in our DFT code, with other functionals' single points (109 atoms): 1,178 s on 16 vCPUs (Intel Xeon)."]}